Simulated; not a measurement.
{"formula": "CsZnI3", "space_group": "Cmc2_1", "property": "refractive index and optical absorption", "method": {"name": "r²SCAN+rVV10 by independent particles, moved to HSE06's gap, without excitons, local fields, phonons or spin–orbit coupling", "program": "dft", "known_error": "In our tests on 54 crystals with direct gaps over 1.2 eV, it missed the refractive index measured below the gap by 3% on average, while Abbe numbers were about a quarter too high, and absorption near the edge was often only half the measured."}, "notes": ["If p, d or f levels of I form a band edge, spin–orbit coupling mixes them, which can shrink the spread between polarisations.", "The onsets rest on HSE06's gap, which is too narrow in such halides, and leave out excitons, which lower a real edge and so take back part of that error. In our tests on five, that gap lay from 1.5 eV under the measured edge of absorption to 0.3 above it.", "The remaining notes are on the crystal's structure and ground state.", "The gap of a halide in r²SCAN+rVV10 is typically 25 to 35% too narrow, by our tests.", "With spin–orbit coupling a gap in r²SCAN+rVV10 is usually too narrow, so it needn't be nearer the real one than the gap without."], "caution": "Some of these results are doubtful; see the notes after them.", "structure": {"cell": {"a": 8.385, "b": 14.44, "c": 6.89}, "sites": [["Cs", "4a", 0, 0.1269, 0], ["Zn", "4a", 0, 0.4275, 0.1219], ["I", "4a", 0, 0.3991, 0.5048], ["I", "8b", 0.2342, 0.1429, 0.5052]], "relaxed_in": "r²SCAN+rVV10", "starting_structure": "a calculated one from the Alexandria database"}, "values": {"refractive_index_at_long_wavelengths": 1.95, "electronic_permittivity": 3.81, "refractive_index_at_589_nm": 2.01, "refractive_index_at_589_nm_by_polarisation": {"along a": 2.06, "along b": 1.98, "along c": 2.0}, "birefringence_at_long_wavelengths": 0.065, "birefringence_at_589_nm": 0.077, "abbe_number": 21, "onset_of_direct_absorption_at_1_per_μm_eV": 4.14, "onset_above_band_gap_eV": 0.06, "onset_of_direct_absorption_at_10_per_μm_eV": 4.49, "direct_absorption_at_589_nm_per_μm": 0, "efficiency_of_an_ideal_solar_cell_0.5_μm_thick_by_direct_absorption_percent": 0.0}, "ground_state": {"method": "r²SCAN+rVV10", "program": "dft", "energy_above_hull_meV_per_atom": 2, "magnetic_order": "none"}, "notes_on_the_results": {"notes": ["Every transition is moved up by 0.57 eV, which makes the least direct gap 4.09 eV, as in HSE06. That is also its band gap.", "The transition across r²SCAN+rVV10's least direct gap, at Γ, is allowed: its Kane energy 2|p|²/m is 2.56 eV, as a mean over polarisations (7.7 along a, 0.00 along b and 0.00 along c). Another strong transition lies only 0.10 eV higher, and isn't counted.", "Some polarisation reaches 1 per μm at 4.09 eV, and at 4.27 eV all of them do, a spread of 0.18 eV. By axis, it is first reached at 4.09 eV along a, 4.19 eV along b and 4.27 eV along c.", "Up to 11 eV, the mean ε₂, smoothed by 0.1 eV, has peaks of 3.1 at 5.4 eV and 7.1 at 7.0 eV.", "Spin–orbit coupling, which is left out, narrows the least direct gap by 0.31 eV, and may move the onsets by as much.", "The remaining notes are on the crystal's structure and ground state.", "Learned potentials relaxed some other structures of this formula and put them higher, and DFT didn't calculate them, so one may still be lower."]}, "run_times": {"this_property": ["HSE06 single point with band energies (10 atoms, 3×3×3 k-mesh, bands at 6 k-points): 58 s on 16 vCPUs (Intel Xeon).", "r²SCAN+rVV10 single point with independent-particle optics (10 atoms, 48 k-points, 24-point k-mesh for the optics, 142 bands, k·p interpolation between the k-points): 2.1 min on 4 vCPUs (Intel Xeon).", "r²SCAN+rVV10 single point with independent-particle optics (10 atoms, 48 k-points, 1 k-point for the optics, 32 empty bands): 70 s on 4 vCPUs (Intel Xeon).", "Together these used 29 vCPU-minutes."]}}